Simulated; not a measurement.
{"step": "CoH(tmeda)Cl* → Co(tmeda)Cl* + H*", "abbreviations": {"tmeda": "tetramethylethylenediamine, C6H16N2"}, "face": "Co(0001)", "about": "Part of a network of reactions for the thermal atomic layer deposition of Co on itself. The slab was cut from the crystal at rev-vdW-DF2's lattice (a = 2.478, c = 4.003 Å), and is 6.0 Å thick, with its lowest 50% of atoms held. It's a magnet in rev-vdW-DF2, with up to 1.7 μB on an atom, and the learned potentials that proposed its structures take no spin. In rev-vdW-DF2's tests of this slab with Cl, CO and an adatom, a finer k-mesh than the energies' moved an energy of adsorption by up to 0.02 eV (1.2%), a wider cell (where the site was the same) by 0.01 eV (0.7%), and more held layers by 0.02 eV (0.9%), where the percentages are of those energies' mean size. r²SCAN+rVV10 makes the clean slab a stronger magnet than rev-vdW-DF2 does (1.80 μB an atom against 1.67), and can stand apart on it: counted from CH₄ and H₂, it puts a C atom 0.67 eV higher, against at most 0.13 on the pure metals without spin.", "method": "Plane-wave PAW DFT in our DFT code. rev-vdW-DF2 made the structures and vibrations, from starts that learned potentials proposed, and r²SCAN+rVV10, optB88-vdW and RPBE are single points on those structures. optB88-vdW is close kin to rev-vdW-DF2, so their agreement shows little, and RPBE has no dispersion, so it binds large fragments too weakly. A star marks what is adsorbed. Each fragment is alone in its cell on a clean face, where a film that grows is crowded and rough. Energies are electronic, with no zero-point energy unless they say so. The slab is Co100, with its lowest 50 atoms held, in a cell of 1.33 nm² by 25 Å, with a dipole correction. Its k-mesh is 2×2 shifted for structures and 2×2 shifted for energies, which are extrapolated from a Gaussian smearing of 0.2 eV. Each energy had a search for lower electronic states. rev-vdW-DF2's also tested for a magnet, and the other methods have spin only where it found one. Wavenumbers are with the slab held still, so by the reduced mass the stretch of a bond to one of its atoms is too low, by up to about half where that atom is much the lighter. Reactants and products are each at their lowest found, and apart, from runs that aren't among those timed here. Atoms count as bonded within 1.22 times the sum of their covalent radii plus 0.1 Å, and hollows of different stacking aren't told apart.", "search": "The learned potential PET-MAD began 18 scans and 40 guesses with the bonds half made, and refined the lowest, which it also tried at 24 other places. Another learned potential climbed from 32 copies of the lowest tops. DFT tried 1 of the lowest paths, and a lower one may exist. Moves between sites and conformers are taken to be faster than the step. One calculator jumped between all these structures, which is the likely cause of any warning on its trajectory's energy.", "known_errors": ["Against 15 barriers of small molecules on Ru, Rh, Ir and NiAl, derived from measurements (three are those of functionals that match molecular beams, one of them RPBE), the mean absolute error was 0.41 eV (46% of the mean size) in rev-vdW-DF2, 0.50 (55%) in r²SCAN+rVV10, 0.35 (39%) in optB88-vdW and 0.16 (18%) in RPBE. On average rev-vdW-DF2 put the 7 from the gas 0.56 eV (77%) too low, the 5 splittings on the surface 0.29 eV (31%) too low and the 3 recombinations 0.28 eV (22%) too high. In rev-vdW-DF2, 29 differences between them of over 0.2 eV (0.87 on average) were 58% off, and 86% had the right sign. So rev-vdW-DF2 missed our pass mark (0.2 eV and 25%, with differences under 50% off and 85% right in sign). RPBE met it. Trends between faces are barely tested. No measured case had a halogen, a precursor or a large ligand, or was on Mo or a silicide.", "In all 26 whole reactions that were checked against tabulated enthalpies (of metal halides, carbonyls and RuO₄), all four methods put the way from the gaseous precursor to the film too far uphill, by a mean 1.6 to 1.9 eV a molecule (47% to 57% of the mean size). Their spread doesn't show this error, and how it's shared among the steps is unknown.", "A random 162 steps were searched again on PET-MAD alone, about three times as hard and from another seed. In rev-vdW-DF2 its top was over 0.1 eV lower (about 14% of a typical barrier) in 24, and that much higher in 11. Only 10 of the lower ones were converged saddles that lead to the products, and those were at most 0.5 eV lower.", "As a test of the program alone, VASP made r²SCAN+rVV10 single points on the same structures for 1099 steps of smaller fragments without spin. Its barriers differed from our DFT code's by a mean 0.004 eV (0.6% of their mean size), and by at most 0.03."], "outcome": "On the lowest proposed path DFT couldn't converge this step's saddle, so the barrier is only an estimate, which may be too high or too low. The top is no stationary point: DFT relaxed it with its reacting coordinates held where PET-MAD's path was highest, and with springs on any other bond within the adsorbate that was about to part. Its distances from the slab were held too, as a first relaxation slid away from that point or was otherwise unsound. ", "reaction_energy_eV": {"rev-vdW-DF2": 0.09, "r²SCAN+rVV10": 0.11, "optB88-vdW": 0.08, "RPBE": 0.18, "range": "0.10 eV, 87% of their mean size (0.03 eV without RPBE)", "signs": "agree"}, "in_rev-vdW-DF2": {"apart": {"CoH(tmeda)Cl*": "Co to 3 Co; Cl to 2 Co; H to 2 Co", "Co(tmeda)Cl*": "Co to 3 Co; Cl to 1 Co", "H*": "H to 3 Co"}, "at_the_top": {"bonds_to_the_slab_Å": {"Co1–Co(s)": [2.25, 2.35, 2.43], "Cl26–Co(s)": [2.2], "H27–Co(s)": [1.63, 1.82]}, "own_bonds_Å": {"Co1–N6": 2.11, "C2–N6": 1.48, "N6–C7": 1.48, "N6–C11": 1.48, "C11–C14": 1.52, "Co1–N17": 2.17, "C14–N17": 1.5, "N17–C18": 1.48, "N17–C22": 1.48, "Co1–Cl26": 2.53}, "bader_charge_e": -0.21, "bader_charges_e": {"Co1": 0.53, "C2": 0.29, "N6": -0.95, "C7": 0.29, "C11": 0.3, "C14": 0.3, "N17": -0.94, "C18": 0.29, "C22": 0.29, "Cl26": -0.56}, "work_function_eV": {"clean": 5.22, "with_it": 3.63}, "d_band_centre_of_the_bonded_atoms_when_clean_eV": -1.39, "moment_of_the_cell_μB": {"clean": 165.6, "with_it": 166.63}, "largest_move_of_a_slab_atom_Å": 0.11, "wavenumbers_cm-1": "446i 34i 30 58 79 89 98 121 123 132 204 214 226 230 235 257 266 272 302 315 333 368 393 433 440 459 480 572 703 752 780 916 933 975 987 995 1017 1040 1072 1074 1101 1136 1160 1190 1213 1216 1262 1266 1332 1360 1377 1381 1398 1400 1405 1407 1412 1422 1424 1429 1437 1439 1441 1449 1452 2854 2873 2876 2882 2889 2909 2919 2946 2952 2973 2981 3002 3011 3034 3038 3052", "structure_Å": "Co1 0.00 0.00 1.81; C2 0.19 2.68 3.22; H3 -0.90 2.68 3.10; H4 0.46 3.26 4.13; H5 0.65 3.17 2.35; N6 0.70 1.29 3.32; C7 2.17 1.36 3.38; H8 2.62 0.36 3.38; H9 2.49 1.90 4.29; H10 2.54 1.89 2.50; C11 0.15 0.63 4.53; H12 -0.94 0.79 4.53; H13 0.56 1.10 5.45; C14 0.46 -0.86 4.54; H15 0.05 -1.32 5.46; H16 1.55 -1.02 4.56; N17 -0.09 -1.54 3.33; C18 0.76 -2.71 3.01; H19 1.76 -2.40 2.69; H20 0.84 -3.38 3.89; H21 0.29 -3.29 2.20; C22 -1.46 -2.03 3.59; H23 -1.43 -2.84 4.34; H24 -2.10 -1.22 3.94; H25 -1.88 -2.43 2.65; Cl26 -2.40 0.69 2.21; H27 1.99 -0.19 1.16; Co(s) -1.36 -0.99 0.05; Co(s) 1.15 -1.01 0.02; Co(s) -0.11 1.31 -0.02; Co(s) -2.59 1.22 0.08; Co(s) 2.35 1.19 0.04"}}, "notes": ["Whatever has over nine atoms other than H is in a wider cell than the rest. Each energy is taken against its own cell's clean slab."], "doubts": ["Some of these results are doubtful; see the notes after them."], "notes_on_the_results": {"doubts": ["Co(tmeda)Cl* has a pose 0.29 eV lower in rev-vdW-DF2 that counts as broken, though its Co–Cl distance is only 2.90 Å, so its energy depends on where a bond is taken to end."]}, "run_times": ["a search for a fragment's poses with the learned potential PET-MAD (127 atoms): 1,637 s on 16 vCPUs (AMD EPYC).", "a search for a step's saddles with the learned potential PET-MAD (127 atoms): 6,243 s on 16 vCPUs (Intel Xeon).", "rev-vdW-DF2 search for a saddle and its ends in our DFT code, with the learned potential PET-MAD choosing the steps, 2 runs (127 atoms): 3,683 to 4,463 s each on 16 vCPUs (AMD EPYC).", "rev-vdW-DF2 relaxation of a slab in our DFT code (100 atoms): 225 s on 16 vCPUs (AMD EPYC).", "rev-vdW-DF2 single point on a slab in our DFT code, with a search for lower electronic states, 3 runs (100 to 127 atoms): 360 to 685 s each on 16 vCPUs (AMD EPYC, Intel Xeon).", "r²SCAN+rVV10 single point on a slab in our DFT code, with a search for lower electronic states, 2 runs (100 to 127 atoms): 836 to 900 s each on 16 vCPUs (AMD EPYC, Intel Xeon).", "optB88-vdW single point on a slab in our DFT code, with a search for lower electronic states, 2 runs (100 to 127 atoms): 289 to 637 s each on 16 vCPUs (AMD EPYC, Intel Xeon).", "RPBE single point on a slab in our DFT code, with a search for lower electronic states, 2 runs (100 to 127 atoms): 297 to 780 s each on 16 vCPUs (AMD EPYC, Intel Xeon).", "searches for saddles and their ends with a learned potential, and not DFT (127 atoms): 18 s on one shared H100.", "rev-vdW-DF2 relaxation of a held top in our DFT code, with the learned potential PET-MAD choosing the steps (127 atoms): 616 s on 16 vCPUs (Intel Xeon).", "rev-vdW-DF2 force constants of an adsorbate by finite differences in our DFT code, 5 runs (127 atoms): 1,937 to 3,620 s each on 16 vCPUs (AMD EPYC, Intel Xeon)."]}